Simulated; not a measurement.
{"title": "On bare bixbyite Y₂O₃(111), one Y atom takes 3 OCH₃", "sort": "removal by an acid", "process": "A model of a step in thermal atomic layer etching. Materials and reagents are varied systematically, so this pair needn't be a known or workable etch.", "surface": "bare bixbyite Y₂O₃(111). The reacting atom is one of the top Y atoms, chosen for its low coordination. It starts with 5 O as neighbours.", "notation": "Each energy is that of its equation's right side less the left, so it's negative where energy is released. What isn't in square brackets is a gas.", "series": [{"series": "On oxides, a metal atom takes 3 OCH₃", "what_changes": "the surface", "here": "bare bixbyite Y₂O₃(111)"}, {"series": "On the (111) face of a bixbyite oxide, a metal atom takes 3 OCH₃", "what_changes": "the compound", "here": "Y₂O₃"}, {"series": "On bare bixbyite Y₂O₃(111), one Y atom takes 3 of an anionic ligand", "what_changes": "the ligand", "here": "OCH₃"}, {"series": "On bare bixbyite Y₂O₃(111), one Y atom takes one OCH₃ after another", "what_changes": "their number", "here": 3}, {"series": "On oxides, a metal atom takes as many OCH₃ as its valence", "what_changes": "the surface", "here": "bare bixbyite Y₂O₃(111)"}], "method": {"slab": "The slab was cut from the bulk crystal, with 3 trilayers, of which the lowest is held. Its back is bare and relaxed. For this record DFT relaxed all but the 40 held atoms of the slab's 120 (Y₄₈O₇₂), in a periodic cell of 14.97 by 14.97 Å at 120° (1.94 nm²) that is 27.5 Å high.", "dft": "Plane-wave PAW DFT in our DFT code, with a cutoff of 570 eV (around which the plane waves fade out), the Γ point alone, Gaussian smearing of 0.02 eV and a dipole correction. Each gas is one molecule in a box, at the same cutoff. Structures were converged on r²SCAN+rVV10's own forces, to 0.03 eV/Å unless a doubt says otherwise, by our optimiser, in which a learned potential only chooses the next point. Each energy is then a single point with a search for lower electronic states, magnetic ones included. The values in HSE06-D3(BJ), rev-vdW-DF2, RPBE and ωB97M-V are such single points on r²SCAN+rVV10's structures, and not those methods' own minima or saddles. RPBE has no dispersion term, so can put a state that dispersion binds, as it does a large adsorbed molecule, far too high.", "search": "Each changed surface was searched with the potential PET-MAD-S 1.6, learned from r²SCAN without spin, with D3(BJ) added, in 480 to 720 relaxations from random starts, short hot dynamics, ligands placed anew, hops of anions and hops of protons. Only forms in which every ligand is whole and bonded to the reacting atom, and no other metal atom has moved by over 1.6 Å, were counted. Those counts include a deeper search, from new starts and with more moves of anions, for the surface with 2 OCH₃ on its Y atom and 2 H on its O atoms, the surface with 3 OCH₃ on its Y atom and 3 H on its O atoms and the surface without its Y atom and with 3 H in its place. The vacancy was also searched without the limit on moves, which gained 0.1 eV at most. Molecules' shapes and spins were searched with the learned potential OrbMol-v2. DFT relaxed the lowest one or few of each, and its own lowest is given. A lower form may exist.", "crystal": "The bulk crystal is Y₂O₃ in the space group Ia-3, relaxed in r²SCAN+rVV10, with a 3×3×3 mesh of k-points."}, "known_errors": ["This sort missed our check against whether acetylacetone etches oxide powders continuously, a little or not at all, which tests only an order. Over 9 cases, the energy of an atom's whole removal from one flat face in r²SCAN+rVV10 put 7 of 20 like pairs (35%) in the measured order, where the mark was 75% and chance gives 50%. So these energies alone don't tell which oxides an acid etches. No other acid was tested. Split afterwards, 4 of 6 pairs of one valence were right, but only 3 of the other 14. The likely reason is that these energies lack the entropy of the gas that is used up, and so favour a metal that takes more ligands.", "A search with twice the effort and another seed led DFT to a form of one of the changed surfaces over 0.1 eV lower in 11 of 46 repeated cases (by up to 1.33 eV). Those repeats were made without any deeper search. On halides, slabs with 1.5 to 2.1 times the atoms changed 12 cases' energies by 0.076 eV on average (2.1% of their mean size), and by at most 0.22. VASP, on the same structures and where it found the same total moments, changed 26 cases' energies by 0.035 eV on average (1.3% of their mean size), and by at most 0.18. A finer k-mesh changed 24 cases' energies by 0.007 eV on average (0.2% of their mean size), and by at most 0.08.", "With two or more ligands on the atom, one search alone can miss a far lower form. ", "Molecules and crystals passed our check of the changes between like cases, against measured or tabulated enthalpies, which include the vibrations that these energies lack. r²SCAN+rVV10's mean errors, with their shares of the enthalpies' mean size, were 0.17 eV (5%) for 19 sublimations of halides, 0.10 eV (9%) for 13 gaseous dimers and adducts, 0.31 eV (33%) for 9 gas reactions that each exchange two to four F for Cl (half of it from InF₃ alone) and 0.33 eV (35%) for 4 reactions that form gaseous acetylacetonates. In the first two groups its values mostly lie above the enthalpies. On r²SCAN+rVV10's structures the four shares were 4, 8, 50 and 52% in HSE06-D3(BJ); 11, 10, 39 and 46% in rev-vdW-DF2; 43, 42, 41 and 53% in RPBE; 4, 5, 35 and 24% in ωB97M-V.", "Energies are electronic ones, extrapolated to no smearing, with no zero-point, thermal or entropy terms and no spin–orbit coupling. They hold for this slab and coverage, and the slab's size wasn't varied for this case.", "These are differences between minima. No barrier was calculated, nor any decomposition of the ligands, and each gas is the one written molecule, though some would condense or form larger ones."], "values": [{"quantity": "energy to take up the last ligand from its acid", "definition": "[the surface with 2 OCH₃ on its Y atom and 2 H on its O atoms] + CH₃OH → [the surface with 3 OCH₃ on its Y atom and 3 H on its O atoms]", "eV": {"r²SCAN+rVV10": -1.99, "HSE06-D3(BJ)": -1.97, "rev-vdW-DF2": -1.7, "RPBE": -0.81, "ωB97M-V": -2.04}, "agreement": "The 4 methods with dispersion agree on the sign, and span 0.34 eV, or 17% of r²SCAN+rVV10's value. RPBE, without dispersion, has the same sign as r²SCAN+rVV10."}, {"quantity": "energy for the atom to leave with its ligands", "definition": "[the surface with 3 OCH₃ on its Y atom and 3 H on its O atoms] → [the surface without its Y atom and with 3 H in its place] + Y(OCH₃)₃", "eV": {"r²SCAN+rVV10": 7.55, "HSE06-D3(BJ)": 7.45, "rev-vdW-DF2": 6.77, "RPBE": 4.33, "ωB97M-V": 7.81}, "agreement": "The 4 methods with dispersion agree on the sign, and span 1.04 eV, or 14% of r²SCAN+rVV10's value. RPBE, without dispersion, has the same sign as r²SCAN+rVV10."}, {"quantity": "energy of the whole removal from this site", "definition": "[the starting surface] + 3 CH₃OH → [the surface without its Y atom and with 3 H in its place] + Y(OCH₃)₃", "eV": {"r²SCAN+rVV10": 1.5, "HSE06-D3(BJ)": 1.57, "rev-vdW-DF2": 1.36, "RPBE": 0.94, "ωB97M-V": 1.59}, "agreement": "The 4 methods with dispersion agree on the sign, and span 0.23 eV, or 15% of r²SCAN+rVV10's value. RPBE, without dispersion, has the same sign as r²SCAN+rVV10."}, {"quantity": "energy of the whole removal from the bulk crystal", "definition": "[one Y atom's share of the bulk crystal] + 3 CH₃OH → Y(OCH₃)₃ + 1.5 H₂O", "eV": {"r²SCAN+rVV10": 2.91, "HSE06-D3(BJ)": 2.97, "rev-vdW-DF2": 2.6, "RPBE": 1.82, "ωB97M-V": 2.96}, "agreement": "The 4 methods with dispersion agree on the sign, and span 0.37 eV, or 13% of r²SCAN+rVV10's value. RPBE, without dispersion, has the same sign as r²SCAN+rVV10."}], "notes": ["With 2 OCH₃, 2 of the surface's own O have changed site. That state's energy includes this, on which the methods can differ much.", "With 3 OCH₃, 3 of the surface's own O have changed site. That state's energy includes this, on which the methods can differ much."], "states": {"about": "All of these are r²SCAN+rVV10's, unless a key names another method. An atom's number is its place in the cell, and a bonded neighbour is any atom within about 1.3 times the sum of the covalent radii. A slab's gap and edges are those of the whole thin slab at its k-points, surface states and underside included, so they aren't the material's own. Where a molecule has no bound empty level, its LUMO is a state of its box. The dipole is the whole cell's, and is positive where its positive end is on top. Numbers differ from state to state. Positions are those of the reacting atom, its ligands and their bonded neighbours, or of the atoms around a vacancy, with the vacuum along +z.", "each": [{"state": "the starting surface", "formula": "Y₄₈O₇₂", "bonded_neighbours_Å": {"Y106": "O115 2.18, O80 2.20, O111 2.24, O109 2.24, O88 2.40"}, "bonds_that_tie_it_to_the_surface_Å": {"Y106": [2.18, 2.2, 2.24, 2.24, 2.4]}, "bader_charges_e": {"Y106": 2.19}, "gap_eV": {"r²SCAN+rVV10": 3.51, "HSE06-D3(BJ)": 4.38}, "band_edges_from_the_vacuum_eV": {"r²SCAN+rVV10": {"highest_filled": -5.7, "lowest_empty": -2.19}, "HSE06-D3(BJ)": {"highest_filled": -6.37, "lowest_empty": -1.99}}, "dipole_e_Å": 0.0, "positions_Å": "O80 9.28 3.36 11.06; O88 9.46 0.75 12.39; Y106 9.36 3.00 13.22; O109 7.29 2.23 13.59; O111 9.39 5.20 13.59; O115 11.37 2.33 13.72"}, {"state": "the surface with 2 OCH₃ on its Y atom and 2 H on its O atoms", "formula": "Y₄₈C₂H₈O₇₄", "other_starts_relaxed_by_dft_lie_higher_by_eV": [0.04, 0.67, 0.71, 0.74, 0.85], "bonded_neighbours_Å": {"Y106": "O109 2.12, O80 2.14, O88 2.18, O128 2.34, O122 2.45", "H121": "O111 0.96", "H127": "O115 0.96"}, "bonds_that_tie_it_to_the_surface_Å": {"Y106": [2.12, 2.14, 2.18]}, "ligands'_bonds_to_metal_atoms_Å": ["OCH₃: O122–Y101 2.57, O122–Y104 2.40, O122–Y106 2.45", "OCH₃: O128–Y98 2.52, O128–Y103 2.48, O128–Y106 2.34"], "rise_from_its_starting_place_Å": -0.05, "bader_charges_e": {"Y106": 2.17, "O122": -1.3, "O128": -1.31, "sum over the ligands": -1.62}, "gap_eV": {"r²SCAN+rVV10": 3.53, "HSE06-D3(BJ)": 4.4}, "dipole_e_Å": 0.46}, {"state": "the surface with 3 OCH₃ on its Y atom and 3 H on its O atoms", "formula": "Y₄₈C₃H₁₂O₇₅", "other_starts_relaxed_by_dft_lie_higher_by_eV": [0.37, 0.46, 0.8, 0.8, 0.8, 0.88], "bonded_neighbours_Å": {"Y106": "O78 2.13, O80 2.15, O88 2.25, O123 2.42, O134 2.44, O128 2.49", "H121": "O109 0.96", "H122": "O111 0.96", "H133": "O120 0.96"}, "bonds_that_tie_it_to_the_surface_Å": {"Y106": [2.13, 2.15, 2.25]}, "ligands'_bonds_to_metal_atoms_Å": ["OCH₃: O123–Y99 2.41, O123–Y106 2.42, O123–Y107 2.60", "OCH₃: O128–Y101 2.43, O128–Y104 2.50, O128–Y106 2.49", "OCH₃: O134–Y98 2.47, O134–Y103 2.48, O134–Y106 2.44"], "rise_from_its_starting_place_Å": -0.06, "bader_charges_e": {"Y106": 2.22, "O123": -1.3, "O128": -1.3, "O134": -1.31, "sum over the ligands": -2.46}, "gap_eV": {"r²SCAN+rVV10": 3.52, "HSE06-D3(BJ)": 4.38}, "band_edges_from_the_vacuum_eV": {"r²SCAN+rVV10": {"highest_filled": -4.95, "lowest_empty": -1.43}, "HSE06-D3(BJ)": {"highest_filled": -5.6, "lowest_empty": -1.22}}, "dipole_e_Å": 0.83, "positions_Å": "O78 7.51 4.24 12.60; O80 9.47 3.34 11.05; O88 9.44 0.94 12.43; Y98 13.39 3.14 12.93; Y99 7.57 -0.24 13.12; Y101 11.31 6.66 13.09; Y103 11.38 0.01 13.30; Y104 7.55 6.46 13.18; Y106 9.17 3.05 13.16; Y107 5.42 3.53 13.17; O109 9.49 -1.14 14.38; O111 11.13 8.76 14.36; O120 1.80 -1.02 14.24; H121 9.48 -1.31 15.32; H122 11.26 8.79 15.31; O123 7.25 1.93 14.10; C124 6.88 1.71 15.45; H125 5.82 1.42 15.52; H126 7.47 0.91 15.92; H127 7.03 2.61 16.07; O128 9.57 5.32 14.12; C129 9.78 5.53 15.51; H130 9.30 4.76 16.12; H131 9.38 6.50 15.83; H132 10.85 5.51 15.77; H133 1.86 -0.85 15.18; O134 11.33 2.37 14.06; C135 11.60 2.59 15.44; H136 10.68 2.68 16.03; H137 12.18 1.76 15.87; H138 12.18 3.51 15.59"}, {"state": "CH₃OH", "formula": "CH₄O", "bonded_neighbours_Å": {"H1": "O2 0.96"}, "bader_charges_e": {"H1": 0.56, "O2": -1.11}}, {"state": "the surface without its Y atom and with 3 H in its place", "formula": "Y₄₇H₃O₇₂", "other_starts_relaxed_by_dft_lie_higher_by_eV": [0.07, 0.17], "bonded_neighbours_Å": {"H120": "O108 0.97", "H121": "O110 0.96", "H122": "O114 0.96", "O80": "Y60 2.18, Y53 2.19, Y68 2.25", "O108": "H120 0.97, Y106 2.28, Y99 2.29", "O88": "Y99 2.20, Y68 2.22, Y103 2.22", "O114": "H122 0.96, Y103 2.25, Y98 2.29", "O110": "H121 0.96, Y104 2.28, Y101 2.30"}, "gap_eV": {"r²SCAN+rVV10": 3.47, "HSE06-D3(BJ)": 4.33}, "dipole_e_Å": 0.17, "positions_Å": "O80 9.27 3.40 10.96; O88 9.50 0.53 12.39; O108 7.21 2.18 13.59; O110 9.44 5.61 14.13; O114 11.70 2.14 14.16; H120 8.04 2.54 13.25; H121 9.41 4.77 14.59; H122 11.26 2.61 14.87"}, {"state": "Y(OCH₃)₃", "formula": "YC₃H₉O₃", "bonded_neighbours_Å": {"Y1": "O2 2.03, O12 2.03, O7 2.03"}, "bader_charges_e": {"Y1": 2.23, "O2": -1.31, "O7": -1.31, "O12": -1.31}, "homo_lumo_gap_eV": {"r²SCAN+rVV10": 4.2, "HSE06-D3(BJ)": 4.97}, "positions_Å": "Y1 8.10 9.60 9.79; O2 8.16 8.33 8.21; C3 8.20 7.45 7.13; H4 7.91 6.44 7.43; H5 7.51 7.77 6.33; H6 9.20 7.40 6.70; O7 8.68 11.54 9.56; C8 9.09 12.86 9.38; H9 9.46 13.03 8.36; H10 8.26 13.55 9.56; H11 9.90 13.12 10.08; O12 7.53 8.93 11.62; C13 7.15 8.46 12.87; H14 7.76 8.91 13.67; H15 6.10 8.70 13.09; H16 7.27 7.37 12.95"}, {"state": "H₂O", "formula": "H₂O", "bonded_neighbours_Å": {"H1": "O2 0.96"}, "bader_charges_e": {"H1": 0.57, "O2": -1.14}}]}, "run_times": ["r²SCAN+rVV10 relaxation in our DFT code, with the learned potential PET-MAD choosing the steps, 20 runs (120 to 138 atoms): 65 to 397 s each on 16 vCPUs (AMD EPYC, Intel Xeon).", "r²SCAN+rVV10 single point in our DFT code, with a search for lower electronic states, 20 runs (120 to 138 atoms): 119 to 587 s each on 16 vCPUs (AMD EPYC, AMD EPYC 9755, Intel Xeon).", "search for low forms with the learned potential PET-MAD and D3(BJ), 9 runs (122 to 138 atoms): 1,470 to 7,854 s each on 16 vCPUs (AMD EPYC, Intel Xeon).", "search for low forms with the learned potential PET-MAD and D3(BJ) (120 atoms): 2,345 s on 32 vCPUs (AMD EPYC).", "rev-vdW-DF2 single point in our DFT code, with a search for lower electronic states, 5 runs (120 to 138 atoms): 70 to 217 s each on 16 vCPUs (AMD EPYC, AMD EPYC 9755, Intel Xeon).", "RPBE single point in our DFT code, with a search for lower electronic states, 5 runs (120 to 138 atoms): 60 to 118 s each on 16 vCPUs (AMD EPYC, AMD EPYC 9755, Intel Xeon, Intel Xeon 6975P-C).", "HSE06-D3(BJ) single point in our DFT code, with a search for lower electronic states, 3 runs (120 to 122 atoms): 18 to 21 s each on one H200.", "ωB97M-V single point in our DFT code, with a search for lower electronic states, 2 runs (120 to 122 atoms): 44 to 51 s each on one H200.", "HSE06-D3(BJ) single point in our DFT code, with a search for lower electronic states, 2 runs (132 to 138 atoms): 22 to 24 s each on one H100.", "ωB97M-V single point in our DFT code, with a search for lower electronic states, 3 runs (122 to 138 atoms): 55 to 65 s each on one H100.", "search for a molecule's low forms with the learned potential OrbMol-v2, 3 runs (3 to 16 atoms): 8 to 56 s each on 8 vCPUs (AMD EPYC, Intel Xeon).", "r²SCAN+rVV10 relaxation of a molecule in our DFT code, with the learned potential OrbMol-v2 choosing the steps, 3 runs (3 to 16 atoms): 14 to 95 s each on 16 vCPUs (AMD EPYC, Intel Xeon).", "r²SCAN+rVV10 single point of a molecule in our DFT code, with a search for lower electronic states, 2 runs (3 to 6 atoms): 32 to 38 s each on 8 vCPUs (AMD EPYC).", "rev-vdW-DF2 single point of a molecule in our DFT code, with a search for lower electronic states, 2 runs (3 to 6 atoms): 18 to 20 s each on 8 vCPUs (AMD EPYC).", "RPBE single point of a molecule in our DFT code, with a search for lower electronic states, 2 runs (3 to 6 atoms): 11 to 15 s each on 8 vCPUs (AMD EPYC).", "HSE06-D3(BJ) single point of a molecule in our DFT code, with a search for lower electronic states, 2 runs (3 to 6 atoms): 20 to 24 s each on 8 vCPUs (AMD EPYC).", "ωB97M-V single point of a molecule in our DFT code, with a search for lower electronic states, 2 runs (3 to 6 atoms): 66 to 80 s each on 8 vCPUs (AMD EPYC).", "r²SCAN+rVV10 single point of a molecule in our DFT code, with a search for lower electronic states (16 atoms): 92 s on 16 vCPUs (Intel Xeon).", "rev-vdW-DF2 single point of a molecule in our DFT code, with a search for lower electronic states (16 atoms): 100 s on 16 vCPUs (Intel Xeon).", "RPBE single point of a molecule in our DFT code, with a search for lower electronic states (16 atoms): 37 s on 16 vCPUs (Intel Xeon).", "HSE06-D3(BJ) single point of a molecule in our DFT code, with a search for lower electronic states (16 atoms): 88 s on 16 vCPUs (Intel Xeon).", "ωB97M-V single point of a molecule in our DFT code, with a search for lower electronic states (16 atoms): 138 s on 16 vCPUs (AMD EPYC).", "r²SCAN+rVV10 single point of the bulk crystal in our DFT code, with a search for lower electronic states (40 atoms): 28 s on 16 vCPUs (AMD EPYC).", "rev-vdW-DF2 single point of the bulk crystal in our DFT code, with a search for lower electronic states (40 atoms): 12 s on 16 vCPUs (AMD EPYC).", "RPBE single point of the bulk crystal in our DFT code, with a search for lower electronic states (40 atoms): 16 s on 16 vCPUs (AMD EPYC).", "HSE06-D3(BJ) single point of the bulk crystal in our DFT code, with a search for lower electronic states (40 atoms): 26 s on one H200.", "ωB97M-V single point of the bulk crystal in our DFT code, with a search for lower electronic states (40 atoms): 66 s on one H200."]}